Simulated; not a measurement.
{"formula": "CsKReS4", "space_group": "P2_1/m", "property": "relaxed structure and formation energy", "method": {"name": "r²SCAN+rVV10", "program": "dft"}, "notes": ["A learned potential took the relaxation's first steps, and DFT finished it. No distortion of lower symmetry was looked for, except any that an order of spins or orbitals brings, so the crystal may be unstable against one.", "The values with spin–orbit coupling rest on a further run, with no atom moved and the spins started along c. All the others leave it out.", "The hull is built from a list of measured and predicted phases of these elements, in the same method. Most of those were relaxed by a learned potential and then loosely by DFT, which in a few left the potential's cell as it was.", "In our tests the cohesive energies of 22 transition metals missed by 0.4 eV per atom on average, and a compound carries its elements' errors in proportion.", "The states at the Fermi level are averaged over about 0.1 eV.", "A label such as S1 counts that element's sites, in the structure's order.", "The formation energy is relative to bcc Cs, bcc K, hcp Re and orthorhombic S₈.", "Our list of phases has no other structure of this formula, so none was compared.", "The magnetic orders were compared without spin–orbit coupling, which is strong on Re, and can change which is lowest.", "r²SCAN+rVV10 can give a metal moments that are too large, or that the real one lacks, and can choose the wrong order."], "caution": "Some of these results are doubtful; see the notes after them.", "values": {"formation_energy_eV_per_atom": -0.958, "energy_above_hull_meV_per_atom": 17, "cohesive_energy_eV_per_atom": 4.1, "band_gap_eV": 0.0, "states_at_fermi_level_per_eV_per_atom": 0.43, "unenhanced_sommerfeld_coefficient_mJ_per_K2_per_mol_of_atoms": 1.01, "density_g_per_cm3": 3.92, "volume_Å3_per_atom": 29.47, "magnetic_order": "ferromagnetic", "kind_of_order_is_decided_in_this_method": false, "net_moment_μB_per_formula_unit": 1.0, "formation_energy_with_spin_orbit_eV_per_atom": -0.949, "band_gap_with_spin_orbit_eV": 0.0, "states_at_fermi_level_with_spin_orbit_per_eV_per_atom": 0.43, "dimensions_of_bonding": 3, "is_polar": false, "nearest_neighbours_Å": {"Re–S": 2.17, "K–S": 3.16, "Cs–S": 3.51}, "neighbours": {"Cs": "10 S at 3.51 to 3.84 Å", "K": "9 S at 3.16 to 3.71 Å and 1 Re at 3.67 Å", "Re": "4 S (3 at 2.17 and 1 at 2.19 Å) [ReS₄ tetrahedron]", "S1": "1 Re at 2.19 Å, 4 K (1 at 3.19, 1 at 3.26 and 2 at 3.50 Å) and 1 Cs at 3.54 Å", "S2": "1 Re at 2.17 Å, 1 K at 3.16 Å and 3 Cs (2 at 3.51 and 1 at 3.62 Å)", "S3": "1 Re at 2.17 Å, 2 K at 3.28 and 3.71 Å and 3 Cs (1 at 3.62, 1 at 3.68 and 1 at 3.84 Å)"}, "lowest_mixture_of_other_formulas": [{"formula": "Cs2ReS4", "space_group": "Pnma", "share_of_atoms": 0.5, "formation_energy_eV_per_atom": -0.995, "structure_is_from": "OQMD"}, {"formula": "K2Re3S6", "space_group": "C2/c", "share_of_atoms": 0.262, "formation_energy_eV_per_atom": -0.939, "structure_is_from": "the Materials Project"}, {"formula": "K2S3", "space_group": "Cmc2_1", "share_of_atoms": 0.238, "formation_energy_eV_per_atom": -0.972, "structure_is_from": "the Materials Project"}], "energy_above_that_mixture_meV_per_atom": 17}, "structure": {"cell": {"a": 6.438, "b": 6.889, "c": 9.738, "beta": 107.21}, "sites": [["Cs", "2e", 0.2308, 0.25, 0.1099], ["K", "2e", 0.8012, 0.25, 0.5096], ["Re", "2e", 0.3787, 0.25, 0.7191], ["S", "2e", 0.2952, 0.25, 0.4839], ["S", "2e", 0.7288, 0.25, 0.8166], ["S", "4f", 0.2369, 0.5049, 0.786]], "relaxed_in": "r²SCAN+rVV10", "before_relaxation": {"source": "a calculated one from the Alexandria database", "space_group": "P2_1/m", "cell": {"a": 6.699, "b": 7.075, "c": 10.083, "beta": 107.69}, "sites": [["Cs", "2e", 0.2445, 0.25, 0.1056], ["K", "2e", 0.8009, 0.25, 0.5111], ["Re", "2e", 0.3816, 0.25, 0.7152], ["S", "2e", 0.2972, 0.25, 0.4863], ["S", "2e", 0.7226, 0.25, 0.8109], ["S", "4f", 0.2462, 0.5008, 0.7807]]}}, "notes_on_the_results": {"notes": ["The magnetic order is undecided, since the lowest states are too close to rank with confidence."], "on_the_method": {"known_error": "On compounds with a large volume per atom in our tests, it missed measured formation enthalpies by 0.06 eV per atom and volumes by 1.7% on average. Its competing phases and elements may have used any of our builds. Put on one zero, their energies agreed within 0.13 meV per atom in nine of ten, but about one magnetic run in fifty ended in another state."}}, "run_times": {"relaxation_and_ground_state": ["The learned potential PET-MAD, first guess at the structure, which DFT may not use (14 atoms): 14 s on 4 vCPUs (AMD EPYC).", "r²SCAN+rVV10 single point (14 atoms, 24 k-points, spin-polarised): 20 s on 4 vCPUs (Intel Xeon).", "r²SCAN+rVV10 single point, 21 runs: from 9 s (14 atoms, 112 k-points, light settings) to 2.4 min (56 atoms, 60 k-points, spin-polarised) on 16 vCPUs, summing to 13 min.", "r²SCAN+rVV10 relaxation (14 atoms, 90 k-points, spin-polarised, 6 steps): 37 s on 16 vCPUs (Intel Xeon).", "r²SCAN+rVV10 single point with band energies, 3 runs (14 atoms, 240 k-points, spin-polarised): from 54 s (bands at 42 k-points) to 79 s (bands at 182 k-points) on 16 vCPUs (Intel Xeon), summing to 3.1 min.", "r²SCAN+rVV10 single point with density of states (14 atoms, 54 k-points, 432-point k-mesh for the density of states, spin-polarised): 23 s on 16 vCPUs (Intel Xeon).", "r²SCAN+rVV10+SOC single point with density of states (14 atoms, 54 k-points, 432-point k-mesh for the density of states): 1.8 min on 16 vCPUs (Intel Xeon).", "Together these used 5.2 vCPU-hours."]}}